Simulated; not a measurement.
{"formula": "Si3N4", "crystal": "β-Si3N4", "space_group": "P6_3/m", "property": "how much a point defect lowers the lattice thermal conductivity", "of": {"defect": "Pb on Si's site", "site": "6h (0.1754, 0.406, 0.25)", "charge": 0, "unpaired_electrons": 0, "guest's_distance_from_that_site_in_r²SCAN_Å": 0.11, "masses_amu": {"Pb": 207.2, "Si": 28.1}, "1e20_per_cm3_as_percent_of_the_atoms": 0.1}, "series": ["Defects on Si's site in β-Si3N4, at a charge of 0, as scatterers of heat", "Pb on Si's site in β-Si3N4, at each charge, as a scatterer of heat", "Pb on Si's site in different crystals, at a charge of 0, as a scatterer of heat"], "method": {"programs": "VASP 6.6.1 for the forces, phono3py 4.13 for three-phonon scattering and the Boltzmann equation, FourPhonon 1.3 for four-phonon scattering, and our own scripts for the sum over the three lowest branches, isotope scattering (by Tamura's formula), relaxations, force constants and T-matrix", "steps": ["The defect's spin and starting structure were taken from a separate search of ours in VASP, among several structures.", "It was relaxed in r²SCAN in supercells of 84 and 210 sites, and from r²SCAN's structure in HSE06 and in PBEsol in 84, each at that method's own lattice constants. Its distances and stretching constants are given for the large supercell in r²SCAN, and for the small one in the other two.", "In each of those, force constants were calculated for the guest and its first neighbours, and for any far-moved or spin-bearing atoms and their neighbours, by moves of ±0.02 Å, with symmetry used for equivalent atoms. In r²SCAN's small supercell that was done for the nearest 17 atoms, out to about the second neighbours, and every method takes the outer ones' part from there. HSE06 and PBEsol take the change from the small supercell to the large one from r²SCAN. Further out, to about 9 Å, the change in the force constants comes from the defect's strain and the pure crystal's third-order constants.", "Each phonon's rate of scattering is the T-matrix's, which holds to all orders for one defect in an endless crystal (after Mingo and others, 2010). It's averaged over the defect's orientations, multiplied by the concentration, and added to the phonon's other rates. A rate that is given for a frequency is a weighted mean over the phonons within about 12% of it, each scaled to it as the fourth power (or within about 20% and as the square, for the pure crystal's). So near a sharp resonance it can be far from the rate at that very frequency. Mass and bonds interfere, so their separate parts don't add up to the whole. A resonance here is a frequency at which one scattering channel's phase shift rises through an odd multiple of π/2, where that channel scatters as strongly as it can. It may be sharp or very broad, and is counted only if the shift goes on by at least 0.1π before it falls back. The shifts are found with the crystal's spectrum smoothed over about 0.2% of its highest frequency, so a resonance that needs a sharper feature of that spectrum, such as a flat band's edge, isn't counted. In 200 tests on coarser grids of frequencies and wavevectors, 96% gave the same result within 3%. In the others the lowest resonance moved by up to 60%, or was found on only one grid.", "The pure crystal was relaxed in each method, at 0 K and with no thermal expansion. HSE06's was relaxed in r²SCAN with the hybrid's change in the forces and stress added, as found in a supercell of 84 atoms.", "Its harmonic force constants come from moving each atom by ±0.02 Å, in r²SCAN in a supercell of 210 atoms. HSE06's and PBEsol's are those, plus the method's own difference from r²SCAN in 84 atoms. Each supercell has one k-point, away from Γ, and a cutoff of 420 eV. The dipoles' long-range part has VASP's Born charges in PBEsol, and the electronic permittivity in r²SCAN from our DFT code. It's multiplied by 1.01 in HSE06 and 0.93 in PBEsol, as fitted to their distant force constants.", "Its third- and fourth-order constants were fitted to the forces in small, randomly shaken supercells, in r²SCAN and in PBEsol. HSE06 has no fit of its own. It takes r²SCAN's, with the third order multiplied by 1.01, the ratio of the two methods' cubic forces in one shaken supercell.", "The conductivity is the lattice's alone, with three-phonon, four-phonon and natural isotope scattering, and is a mean over directions unless one is named. Relaxation times were summed over a mesh of 1,701 wavevectors, except in the three lowest branches, which our own script summed over 6,000 distinct ones that crowd towards Γ. There the three- and four-phonon rates are interpolated, with the three-phonon ones near Γ calculated on meshes two and four times as fine. For longer waves than were calculated, both are taken to fall as the square of the frequency. What the full solution of the Boltzmann equation adds to the relaxation times' result was taken from a mesh of 275 wavevectors, and the tunnelling between branches was added."], "known_error": "This method missed our pass mark against measurements at 300 K. For 11 impurities that give few free carriers, r²SCAN's added thermal resistivity is typically off by a factor of 1.6, either way, where the mark was 1.5. The worst three are off by 2.5 to 3, and the conductivity itself typically by 22%. Of 21 pairs of their samples that differ clearly, 15 are in the right order. A twelfth impurity gave no result. The change in the force constants is cut off beyond the nearest atoms, in every method alike. Against r²SCAN's own forces for a frozen sound wave, on ten dopants, that put the bonds' part of the scattering off by about 10% in the middle of the acoustic band, and by a typical factor of 1.5 (2.7 at worst) at the lowest frequencies tested, either way. Against published calculations of 12 defects, r²SCAN's added resistivity is within 40% for nine. For three shallow dopants it's about two to four times smaller than theirs, which we haven't explained."}, "results": {"r²SCAN": {"mean_conductivity_at_300_K_W_per_m_K": {"pure": 208, "1e17 per cm³": 206, "1e18 per cm³": 192, "1e19 per cm³": 140, "1e20 per cm³": 59.5, "1e21 per cm³": 18.6}, "defects_per_cm3_that_lower_it_by": {"a tenth": 1.4e+18, "half": 2.8e+19}, "with_1e20_defects_per_cm3": {"fall_at_300_K_percent": 71, "added_thermal_resistivity_at_300_K_m_K_per_kW": 12, "conductivity_at_300_K_with_part_of_the_scattering_W_per_m_K": {"the change of mass alone": 69.8, "the change of the bonds alone": 101}, "other_conductivities_W_per_m_K": {"across c, at 300 K": {"pure": 143, "with_defects": 44.5}, "along c, at 300 K": {"pure": 337, "with_defects": 89.4}, "at 200 K": {"pure": 395, "with_defects": 76.6}, "at 400 K": {"pure": 137, "with_defects": 49.8}, "at 600 K": {"pure": 80.8, "with_defects": 38.1}, "with boundaries that limit free paths to 20 nm, at 300 K": {"pure": 25.1, "with_defects": 16.5}, "with boundaries that limit free paths to 100 nm, at 300 K": {"pure": 66.8, "with_defects": 28.3}, "with boundaries that limit free paths to 1000 nm, at 300 K": {"pure": 143, "with_defects": 38.2}}, "below_which_half_of_the_heat_is_carried_by_relaxation_times_at_300_K": {"frequency_THz": {"pure": 5.0}, "free_path_nm": {"pure": 260}}, "mean_scattering_rates_of_phonons_at_300_K_per_ns": {"2 THz": {"by_the_defects": 38, "by_their_mass_alone": 9.5, "by_their_bonds_alone": 0.93, "in_the_pure_crystal": 5.8}, "3 THz": {"by_the_defects": 650, "by_their_mass_alone": 140, "by_their_bonds_alone": 14, "in_the_pure_crystal": 13}, "4 THz": {"by_the_defects": 230, "by_their_mass_alone": 500, "by_their_bonds_alone": 27, "in_the_pure_crystal": 17}, "6 THz": {"by_the_defects": 120, "by_their_mass_alone": 130, "by_their_bonds_alone": 180, "in_the_pure_crystal": 37}, "8 THz": {"by_the_defects": 170, "by_their_mass_alone": 82, "by_their_bonds_alone": 170, "in_the_pure_crystal": 52}, "12 THz": {"by_the_defects": 140, "by_their_mass_alone": 72, "by_their_bonds_alone": 110, "in_the_pure_crystal": 86}}}, "lowest_resonance": {"frequency_THz": 2.5}, "the_guest's_neighbours": [{"to": "3 N", "distance_Å": 2.04, "stretching_constant_eV_per_Å2": 16.4}, {"to": "1 N", "distance_Å": 2.06, "stretching_constant_eV_per_Å2": 14.8}], "Si's_neighbours_in_the_pure_crystal": [{"to": "4 N", "distance_Å": 1.73, "stretching_constant_eV_per_Å2": 15.8}], "principal_stiffnesses_against_moving_that_atom_alone_eV_per_Å2": {"Pb": [23.6, 28.0, 33.5], "Si in the pure crystal": [33.6, 36.5, 38.8]}}, "HSE06": {"mean_conductivity_at_300_K_W_per_m_K": {"pure": 207, "1e17 per cm³": 205, "1e18 per cm³": 192, "1e19 per cm³": 141, "1e20 per cm³": 60.3, "1e21 per cm³": 18.8}, "defects_per_cm3_that_lower_it_by": {"a tenth": 1.4e+18, "half": 2.9e+19}, "with_1e20_defects_per_cm3": {"fall_at_300_K_percent": 71, "added_thermal_resistivity_at_300_K_m_K_per_kW": 12, "conductivity_at_300_K_with_part_of_the_scattering_W_per_m_K": {"the change of mass alone": 70.1, "the change of the bonds alone": 104}, "other_conductivities_W_per_m_K": {"across c, at 300 K": {"pure": 143, "with_defects": 45.3}, "along c, at 300 K": {"pure": 336, "with_defects": 90.3}, "at 200 K": {"pure": 391, "with_defects": 77.2}, "at 400 K": {"pure": 137, "with_defects": 50.6}, "at 600 K": {"pure": 81.0, "with_defects": 38.7}, "with boundaries that limit free paths to 20 nm, at 300 K": {"pure": 25.3, "with_defects": 16.8}, "with boundaries that limit free paths to 100 nm, at 300 K": {"pure": 67.2, "with_defects": 28.8}, "with boundaries that limit free paths to 1000 nm, at 300 K": {"pure": 143, "with_defects": 38.9}}, "below_which_half_of_the_heat_is_carried_by_relaxation_times_at_300_K": {"frequency_THz": {"pure": 5.0}, "free_path_nm": {"pure": 260}}, "mean_scattering_rates_of_phonons_at_300_K_per_ns": {"2 THz": {"by_the_defects": 34, "by_their_mass_alone": 9.4, "by_their_bonds_alone": 0.8, "in_the_pure_crystal": 6.0}, "3 THz": {"by_the_defects": 650, "by_their_mass_alone": 140, "by_their_bonds_alone": 12, "in_the_pure_crystal": 13}, "4 THz": {"by_the_defects": 240, "by_their_mass_alone": 500, "by_their_bonds_alone": 23, "in_the_pure_crystal": 17}, "6 THz": {"by_the_defects": 110, "by_their_mass_alone": 130, "by_their_bonds_alone": 170, "in_the_pure_crystal": 37}, "8 THz": {"by_the_defects": 160, "by_their_mass_alone": 82, "by_their_bonds_alone": 170, "in_the_pure_crystal": 53}, "12 THz": {"by_the_defects": 140, "by_their_mass_alone": 72, "by_their_bonds_alone": 110, "in_the_pure_crystal": 86}}}, "lowest_resonance": {"frequency_THz": 2.6}, "the_guest's_neighbours": [{"to": "3 N", "distance_Å": 2.03, "stretching_constant_eV_per_Å2": 17.1}, {"to": "1 N", "distance_Å": 2.05, "stretching_constant_eV_per_Å2": 15.3}], "Si's_neighbours_in_the_pure_crystal": [{"to": "4 N", "distance_Å": 1.73, "stretching_constant_eV_per_Å2": 16.1}], "principal_stiffnesses_against_moving_that_atom_alone_eV_per_Å2": {"Pb": [24.4, 28.8, 34.5], "Si in the pure crystal": [33.9, 37.0, 39.3]}}, "PBEsol": {"mean_conductivity_at_300_K_W_per_m_K": {"pure": 165, "1e17 per cm³": 163, "1e18 per cm³": 154, "1e19 per cm³": 116, "1e20 per cm³": 50.7, "1e21 per cm³": 15.9}, "defects_per_cm3_that_lower_it_by": {"a tenth": 1.7e+18, "half": 3.2e+19}, "with_1e20_defects_per_cm3": {"fall_at_300_K_percent": 69, "added_thermal_resistivity_at_300_K_m_K_per_kW": 14, "conductivity_at_300_K_with_part_of_the_scattering_W_per_m_K": {"the change of mass alone": 59.9, "the change of the bonds alone": 83.7}, "other_conductivities_W_per_m_K": {"across c, at 300 K": {"pure": 113, "with_defects": 37.8}, "along c, at 300 K": {"pure": 267, "with_defects": 76.5}, "at 200 K": {"pure": 306, "with_defects": 64.1}, "at 400 K": {"pure": 110, "with_defects": 42.6}, "at 600 K": {"pure": 65.5, "with_defects": 32.5}, "with boundaries that limit free paths to 20 nm, at 300 K": {"pure": 23.3, "with_defects": 15.5}, "with boundaries that limit free paths to 100 nm, at 300 K": {"pure": 59.0, "with_defects": 25.8}, "with boundaries that limit free paths to 1000 nm, at 300 K": {"pure": 118, "with_defects": 34.3}}, "below_which_half_of_the_heat_is_carried_by_relaxation_times_at_300_K": {"frequency_THz": {"pure": 4.9}, "free_path_nm": {"pure": 210}}, "mean_scattering_rates_of_phonons_at_300_K_per_ns": {"2 THz": {"by_the_defects": 69, "by_their_mass_alone": 12, "by_their_bonds_alone": 1.3, "in_the_pure_crystal": 7.8}, "3 THz": {"by_the_defects": 600, "by_their_mass_alone": 170, "by_their_bonds_alone": 14, "in_the_pure_crystal": 17}, "4 THz": {"by_the_defects": 190, "by_their_mass_alone": 500, "by_their_bonds_alone": 31, "in_the_pure_crystal": 21}, "6 THz": {"by_the_defects": 150, "by_their_mass_alone": 120, "by_their_bonds_alone": 200, "in_the_pure_crystal": 45}, "8 THz": {"by_the_defects": 160, "by_their_mass_alone": 78, "by_their_bonds_alone": 160, "in_the_pure_crystal": 66}, "12 THz": {"by_the_defects": 130, "by_their_mass_alone": 67, "by_their_bonds_alone": 100, "in_the_pure_crystal": 110}}}, "lowest_resonance": {"frequency_THz": 2.4}, "the_guest's_neighbours": [{"to": "3 N", "distance_Å": 2.04, "stretching_constant_eV_per_Å2": 15.7}, {"to": "1 N", "distance_Å": 2.07, "stretching_constant_eV_per_Å2": 13.9}], "Si's_neighbours_in_the_pure_crystal": [{"to": "4 N", "distance_Å": 1.74, "stretching_constant_eV_per_Å2": 15.6}], "principal_stiffnesses_against_moving_that_atom_alone_eV_per_Å2": {"Pb": [21.9, 26.9, 31.8], "Si in the pure crystal": [31.8, 35.1, 37.2]}}}, "agreement": "At 300 K, 1e20 of these defects per cm³ lower the mean conductivity by 71% in r²SCAN, 71% in HSE06 and 69% in PBEsol. So the methods agree closely on the added resistivity, whose largest value is 1.16 times the smallest. Beside that of the Si that it replaces, the guest's mean stiffness is 22% lower in r²SCAN, 20% lower in HSE06 and 23% lower in PBEsol. In every method the change of mass alone scatters more than that of the bonds. The lowest resonance is at 2.5 THz in r²SCAN, 2.6 THz in HSE06 and 2.4 THz in PBEsol.", "structure": {"host": {"cell_in_Å": {"r²SCAN": {"a": 7.605, "c": 2.906}, "HSE06": {"a": 7.598, "c": 2.902}, "PBEsol": {"a": 7.626, "c": 2.911}}, "sites_in_r²SCAN": [["Si", "6h", 0.1754, 0.406, 0.25], ["N", "2c", 0.3333, 0.6667, 0.25], ["N", "6h", 0.3303, 0.299, 0.25]], "starting_structure": "a measured one from the Crystallography Open Database"}, "the_guest's_place_in_r²SCAN_as_fractions_of_the_cell": [0.164, 0.412, 0.25], "nearby_atoms_in_r²SCAN_in_Å_from_the_guest_with_x_along_a_and_y_in_the_plane_of_a_and_b": [["Pb", 0.0, 0.0, 0.0], ["N", 0.36, 2.01, 0.0], ["N", -0.85, -0.64, 1.74], ["N", -0.85, -0.64, -1.74], ["N", 1.9, -0.81, 0.0], ["N", -2.43, 1.67, 0.0], ["Si", 0.1, -0.06, -3.0], ["Si", 0.1, -0.06, 3.0], ["Si", -1.12, 2.84, 0.0], ["Si", -2.22, -1.61, 1.51], ["Si", -2.22, -1.61, -1.51], ["Si", 1.98, 2.47, 0.0], ["Si", 2.59, -1.21, 1.48], ["Si", 2.59, -1.21, -1.48], ["N", -2.1, -2.49, 0.0], ["N", 0.3, 1.66, -2.89], ["N", 0.3, 1.66, 2.89]]}, "notes": {"on all the methods": ["These values are for this defect alone, spread at random, with no clusters or precipitates. The higher concentrations may be far more than the crystal can dissolve.", "In r²SCAN the defect has less symmetry in the small supercell than in the large one. So where HSE06 and PBEsol split neighbours or stiffnesses that are alike in r²SCAN, that's probably their small supercell's doing.", "Spin–orbit coupling is left out.", "In r²SCAN, the added resistivity at 1e20 per cm³ changes by 1.6% without the finest mesh of wavevectors, by relaxation times, and by 0.34% if the second neighbours' own force constants come from the strain alone.", "Our conductivity of pure β-Si3N4 is about twice the measured one in r²SCAN and HSE06, and 1.5 times in PBEsol. Li and others (1999) found 69 W/(m K) across c and 180 along it, in single grains of a ceramic, and Tatsumi, Togo and Tanaka (arXiv:1612.08480), who quote that, calculated nearly the same. We haven't explained the gap, though fresh force constants in PBEsol gave our own value again within 5%. So our conductivities, and the shares by which defects lower them, may be much too high.", "The pure crystal's own force constants and scattering rates were calculated once beforehand, in 600 core-hours, which the runs below leave out."]}, "run_times": ["r²SCAN relaxation in VASP (84 atoms): 292 s on 16 vCPUs (AMD EPYC).", "r²SCAN force constants in VASP, 3 runs (84 atoms): 894 to 1,987 s each on 16 vCPUs (AMD EPYC).", "the change in the force constants, and the supercell's stability, 4 runs: 1 to 3 s each on 4 vCPUs (AMD EPYC, Intel Xeon).", "r²SCAN relaxation in VASP (210 atoms): 1,438 s on 32 vCPUs (Intel Xeon).", "r²SCAN force constants in VASP, 4 runs (210 atoms): 893 to 1,671 s each on 32 vCPUs (AMD EPYC, Intel Xeon).", "the T-matrix, and the Boltzmann equation in phono3py, 3 runs: 197 to 259 s each on 16 vCPUs (AMD EPYC, Intel Xeon).", "the scattering's phase shifts, for any resonances, 3 runs: 68 to 93 s each on 16 vCPUs (AMD EPYC).", "HSE06 relaxation in VASP (84 atoms): 546 s on 16 vCPUs (Intel Xeon).", "HSE06 force constants in VASP, 3 runs (84 atoms): 1,270 to 2,388 s each on 16 vCPUs (AMD EPYC).", "PBEsol relaxation in VASP (84 atoms): 145 s on 16 vCPUs (AMD EPYC).", "PBEsol force constants in VASP (84 atoms): 619 s on 16 vCPUs (Intel Xeon)."]}